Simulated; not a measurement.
{"formula": "FeRu2Ir", "space_group": "Pnma", "property": "electric field gradients and quadrupole couplings", "method": {"name": "r²SCAN", "program": "dft", "known_error": "These runs use the DFT code's usual PAW data, as the ground state did."}, "notes": ["The gradients are for atoms at rest. Vzz is the tensor's principal value of largest size. A coupling is the size of eQVzz/h, for the isotope's tabulated quadrupole moment Q (Stone, IAEA, INDC(NDS)-0833, 2021). A site's number counts its element's sites in the structure's order.", "Spin–orbit coupling is left out, which can move the gradients at and beside Ir. In our tests it moved some heavy elements' by next to nothing, and Bi's in Bi₂Se₃ by over half.", "The gradients are those of the magnetic state, whose order, uneven filling of the orbitals or slight distortion can give a site a gradient or an asymmetry that the structure's symmetry forbids. Where it makes a site's atoms differ, the largest is given. An NQR line leaves out the hyperfine field of that order, which would split it.", "The remaining notes are on the crystal's structure and ground state.", "r²SCAN puts the magnetic metals Cr, Fe and Co too low in energy beside many of their compounds, so one that has been made can seem unstable, most of all where that element is among its competing phases.", "r²SCAN can give a metal moments that are too large, or that the real one lacks, and can choose the wrong order."], "caution": "Some of these results are doubtful; see the notes after them.", "values": {"sites": {"Fe": {"Vzz_1e21_V_per_m2": -0.79, "asymmetry": 0.72}, "Ru1": {"Vzz_1e21_V_per_m2": -0.7, "asymmetry": 0.5, "isotope": "101Ru", "quadrupole_coupling_size_MHz": 7.75, "highest_NQR_line_MHz": 2.23}, "Ru2": {"Vzz_1e21_V_per_m2": -0.99, "asymmetry": 0.86, "isotope": "101Ru", "quadrupole_coupling_size_MHz": 11.0, "highest_NQR_line_MHz": 2.98}, "Ir": {"Vzz_1e21_V_per_m2": 2.46, "asymmetry": 0.01, "Vzz_axis": "along its bonds to Fe and Ir", "isotope": "191Ir", "quadrupole_coupling_size_MHz": 48.6, "highest_NQR_line_MHz": 24.3}}}, "structure": {"cell": {"a": 4.666, "b": 4.277, "c": 10.66}, "sites": [["Fe", "4c", 0.0834, 0.25, 0.0635], ["Ru", "4c", 0.0897, 0.25, 0.8185], ["Ru", "4c", 0.0966, 0.25, 0.5607], ["Ir", "4c", 0.0761, 0.25, 0.3123]], "relaxed_in": "r²SCAN", "starting_structure": "a calculated one from the Alexandria database"}, "ground_state": {"method": "r²SCAN", "program": "dft", "energy_above_hull_meV_per_atom": 118, "magnetic_order": "antiferromagnetic"}, "notes_on_the_results": {"notes": ["Among the atoms of Ir, Vzz lies along 2 different directions.", "By Löwdin's projections in the DFT code, Ir's d orbitals hold 7.84 electrons, and dxy + dx²−y² − (dxz + dyz)/2 − dz² is −0.03, with z along the axis of Vzz. These counts move charge from anions to cations, so they compare only between sites with like neighbours, and to about 0.03 electron. A positive imbalance makes Vzz more positive, but uneven p orbitals, which aren't counted, often outweigh it.", "The gradient at Ir is less sure than the known error says.", "At Fe, Ru1 and Ru2, a coarser mesh of k-points may change the gradient by up to a quarter, or by 0.04 × 10²¹ V/m² where it is small.", "Where the asymmetry is near 1, Vzz's sign and axis say little."]}, "run_times": {"this_property": ["r²SCAN single point with electric field gradients (16 atoms, 880 k-points, spin-polarised): 2.5 min on 16 vCPUs (Intel Xeon).", "r²SCAN single point with electric field gradients on a coarser k-mesh as a check (16 atoms, 432 k-points, spin-polarised): 1.7 min on 16 vCPUs (Intel Xeon).", "r²SCAN single point (16 atoms, 480 k-points, spin-polarised): 72 s on 16 vCPUs (AMD EPYC).", "Together these used 86 vCPU-minutes."]}}